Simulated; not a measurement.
{"material": "amorphous Ni₆₉Si₁₉Mg₁₂", "nominal_atomic_percent": {"Mg": 12.0, "Ni": 69.0, "Si": 19.0}, "how_its_cells_were_made": "The learned potential PET-MAD-S 1.6 cooled 6 melts of about 100 atoms (starting temperature 1800 to 1900 K) at 20 to 21 K/ps, with its pressure corrected to DFT's, to 45% of their starting temperature, and then to 300 K in a few ps. VASP, in r²SCAN at one k-point, without spin, then relaxed each glass's atoms and volume at 0 K. So fast a quench leaves more disorder than a real glass has, and the composition may really crystallise or unmix.", "cell": "Number 2 of 6. One cell's values scatter about the glass's.", "atoms_in_the_cell": {"Mg": 12, "Ni": 69, "Si": 19}, "structure": {"method": "A learned potential's quench, relaxed in r²SCAN by VASP.", "cubic_cell_side_angstrom": 10.516, "positions_angstrom": {"Mg": [[6.9, 10.12, 9.18], [7.02, 7.06, 3.58], [6.35, 5.86, 6.47], [7.61, 4.69, 0.48], [8.91, 9.43, 2.27], [1.57, 0.0, 7.77], [2.63, 4.79, 2.27], [0.52, 4.32, 9.66], [2.98, 1.88, 9.59], [5.51, 2.8, 6.17], [7.06, 4.01, 4.06], [2.59, 0.56, 1.89]], "Ni": [[1.95, 3.37, 7.74], [3.26, 3.45, 5.42], [6.22, 1.49, 3.93], [1.45, 2.91, 0.99], [3.89, 9.59, 5.98], [6.01, 0.32, 6.46], [2.99, 4.41, 10.16], [9.84, 3.16, 5.03], [5.13, 0.07, 2.22], [4.75, 5.11, 4.51], [4.28, 6.81, 2.98], [5.24, 3.6, 10.34], [9.72, 6.46, 9.75], [2.53, 8.65, 0.83], [4.31, 3.89, 8.11], [5.25, 8.06, 9.73], [0.52, 5.05, 3.83], [0.69, 10.03, 0.02], [9.94, 7.18, 3.41], [7.46, 7.9, 7.85], [3.37, 9.03, 3.48], [0.52, 8.29, 8.88], [7.62, 10.09, 4.48], [8.0, 5.51, 8.39], [10.06, 4.67, 7.19], [2.32, 7.87, 6.55], [0.9, 9.39, 2.55], [5.37, 1.58, 8.62], [3.86, 6.47, 0.59], [1.4, 6.07, 7.93], [3.55, 5.58, 6.64], [8.56, 7.8, 5.55], [9.83, 0.75, 6.03], [9.3, 2.89, 0.8], [3.83, 2.68, 1.49], [1.43, 2.04, 5.8], [8.92, 3.36, 8.9], [8.59, 7.0, 1.39], [9.6, 10.42, 8.42], [1.67, 6.55, 10.3], [7.41, 0.7, 1.51], [1.99, 2.59, 3.48], [6.78, 9.0, 0.99], [3.52, 1.44, 6.96], [2.51, 6.18, 4.57], [1.74, 10.21, 5.14], [7.93, 3.74, 6.56], [5.71, 5.72, 9.24], [7.89, 1.53, 7.66], [8.99, 8.85, 10.17], [6.42, 2.76, 1.92], [10.51, 8.86, 6.63], [1.77, 7.07, 2.4], [7.33, 2.13, 10.08], [4.25, 10.15, 10.37], [0.34, 1.78, 9.62], [3.72, 1.08, 4.48], [4.7, 7.74, 7.46], [0.14, 5.44, 1.39], [8.84, 4.97, 2.77], [5.18, 4.75, 2.08], [8.82, 5.49, 5.11], [8.63, 1.77, 3.24], [6.1, 6.69, 1.23], [2.88, 8.5, 8.99], [0.05, 1.08, 1.77], [0.33, 6.6, 5.7], [9.95, 9.45, 4.46], [6.27, 8.46, 5.76]], "Si": [[4.38, 10.05, 8.1], [7.88, 1.75, 5.41], [5.41, 1.4, 0.42], [0.2, 7.85, 0.9], [4.66, 8.49, 1.55], [8.17, 9.79, 6.7], [5.34, 9.93, 4.33], [9.59, 6.95, 7.51], [9.1, 0.68, 0.01], [6.62, 3.64, 8.47], [3.52, 6.26, 8.81], [1.34, 8.14, 4.43], [1.4, 4.59, 5.89], [10.42, 3.27, 2.67], [4.31, 7.4, 5.21], [10.34, 2.35, 7.49], [7.38, 7.21, 9.98], [4.54, 3.01, 3.55], [0.32, 1.01, 3.97]]}}, "density": {"method": "The volume that VASP's r²SCAN gave after the learned potential's quench.", "known_error": "Against 31 measured amorphous metals it was 3% high on average, and its root-mean-square error in a change was 9%.", "g_per_cm3": 6.96}, "resistivity": {"method": "Calculated by the Kubo–Greenwood formula, in r²SCAN without spin, by our plane-wave PAW DFT code, at 500 eV on a shifted 3×3×3 mesh. The formula's delta function is broadened to a half-width of 0.1 eV at 1/e of its height. The conductivity is averaged over the axes. The structure is VASP's relaxed one, with no thermal motion, so the temperature enters only by the Fermi function. Spin–orbit coupling, localisation beyond the cell, and a real sample's impurities, voids and surfaces are left out.", "known_error": "It narrowly missed our bar on 93 measured amorphous metals with under 40% of Mn, Fe and Co. It was about 10% low on average, and the root-mean-square error of the logarithm was 26% (32% among films), against 53% for one constant. By a split made afterwards, the 71 that are based on transition metals give 21% against 28%, with 83% of clearly different pairs in the right order, where our bar is 85%. All ten that measure over 300 µΩ cm came out at 0.4 to 0.7 of that. Only one of the 93 held nitrogen, and none was a boride or phosphide of an early transition metal.", "cautions": ["Some of these results are doubtful; see the notes after them."], "at_300_k_microohm_cm": 95.8, "at_other_broadenings_microohm_cm": {"0.05 eV": 89.4, "0.2 eV": 108.0, "0.4 eV": 129.0}, "notes_on_the_results": {"cautions": ["Among the 16 checked alloys that were calculated at under 100 µΩ cm, one constant did nearly as well as this method (27% against 24%), and so good a conductor can need a larger cell."]}}, "density_of_states": {"method": "Our sums over the same levels, in r²SCAN without spin, by our plane-wave PAW DFT code, each broadened by exp(−x²/s²) with s = 0.15 eV, and counting both spins.", "known_error": "It wasn't checked against measurements. A measured Sommerfeld coefficient is larger than the bare one, by the electrons' coupling to vibrations and spins.", "at_the_fermi_level_per_ev_and_atom": 0.67}, "run_times": ["r²SCAN ground state and Kubo–Greenwood sums in our DFT code (100 atoms): 193 s on 16 vCPUs (AMD EPYC)."]}